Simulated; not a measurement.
{"formula": "Ag2CdSnSe2S2", "space_group": "Fmm2", "property": "Seebeck coefficient against doping and temperature", "of": {"carriers": "holes"}, "method": {"name": "Boltzmann equation at a constant relaxation time, on HSE06's bands with spin–orbit coupling, as our own script fitted them to its levels and r²SCAN's", "program": "The DFT code and BoltzTraP2 26.3.1", "known_error": "In our tests on 16 doped crystals with gaps under 1 eV in r²SCAN, it missed 66 measured coefficients by 20 μV/K in the median, and nine in ten by under 70."}, "notes": ["BoltzTraP2 interpolated the bands from 194 k-points that symmetry leaves distinct, and misses further points near the edges by about 1 meV.", "Each mass is that of one parabolic band with as many holes and the same conductivity or Seebeck coefficient. Those are of the holes alone, and count the undoped crystal's own among them.", "While one sign of carrier conducts, the coefficient depends on how the relaxation time changes with energy, and not on its length. The second set of values has scattering in proportion to the density of states, which in doped crystals missed measurements by more, nearly always falling short, and sometimes had the wrong sign.", "Doping only moves the Fermi level in the static crystal's bands, which is crude at 10²¹ per cm³. Phonon drag and polarons are left out, and whether the crystal can be so doped or so heated isn't calculated.", "The remaining notes are on the crystal's structure and ground state.", "r²SCAN+rVV10 puts Cu's and Ag's filled d levels too high, so such a compound's gap is typically 0.6 to 1.1 eV too narrow, and can close."], "caution": "Some of these results are doubtful; see the notes after them.", "values": {"net_doping_per_cm3": [1e+18, 1e+19, 1e+20, 1e+21], "seebeck_coefficient_microvolt_per_K": {"300 K": [484, 291, 128, 69], "600 K": [615, 419, 237, 114], "900 K": [614, 499, 309, 148]}, "seebeck_coefficient_with_scattering_by_density_of_states_microvolt_per_K": {"300 K": [403, 215, 66, 16], "600 K": [514, 319, 137, 38], "900 K": [-208, 371, 202, 69]}, "seebeck_coefficient_by_axis_microvolt_per_K": {"a": {"300 K": [483, 290, 127, 69], "600 K": [614, 417, 236, 109], "900 K": [654, 494, 303, 138]}, "b": {"300 K": [490, 300, 148, 104], "600 K": [675, 480, 303, 173], "900 K": [401, 582, 395, 222]}, "c": {"300 K": [489, 295, 129, 53], "600 K": [607, 411, 226, 106], "900 K": [544, 491, 302, 150]}}, "conductivity_over_relaxation_time_1e18_per_ohm_m_s": {"300 K": [0.055, 0.53, 4.7, 30], "600 K": [0.041, 0.41, 3.8, 28], "900 K": [0.036, 0.33, 3.2, 26]}, "conductivity_over_relaxation_time_by_axis_1e18_per_ohm_m_s": {"a": {"300 K": [0.13, 1.3, 11, 70], "600 K": [0.096, 0.95, 8.8, 65], "900 K": [0.079, 0.76, 7.3, 59]}, "b": {"300 K": [0.0058, 0.057, 0.52, 5.8], "600 K": [0.0056, 0.056, 0.56, 6.5], "900 K": [0.0087, 0.065, 0.65, 7.5]}, "c": {"300 K": [0.03, 0.29, 2.7, 14], "600 K": [0.022, 0.22, 2.1, 13], "900 K": [0.019, 0.17, 1.6, 13]}}, "undoped_seebeck_coefficient_microvolt_per_K": {"600 K": -469, "900 K": -325}, "undoped_seebeck_coefficient_with_scattering_by_density_of_states_microvolt_per_K": {"600 K": -759, "900 K": -499}, "undoped_seebeck_coefficient_by_axis_microvolt_per_K": {"a": {"600 K": -145, "900 K": -98}, "b": {"600 K": -782, "900 K": -520}, "c": {"600 K": -612, "900 K": -430}}, "undoped_conductivity_over_relaxation_time_1e18_per_ohm_m_s": {"600 K": 0.00058, "900 K": 0.022}, "undoped_conductivity_over_relaxation_time_by_axis_1e18_per_ohm_m_s": {"a": {"600 K": 0.00072, "900 K": 0.026}, "b": {"600 K": 0.00051, "900 K": 0.02}, "c": {"600 K": 0.00051, "900 K": 0.019}}, "undoped_carriers_of_each_sign_per_cm3": {"600 K": 2600000000000000.0, "900 K": 1.1e+17}, "fermi_level_below_the_valence_band_top_eV": {"300 K": [-0.08, -0.01, 0.07, 0.23], "600 K": [-0.23, -0.11, 0.02, 0.21], "900 K": [-0.41, -0.24, -0.05, 0.18]}, "conductivity_mass_in_electron_masses": {"300 K": [0.52, 0.53, 0.6, 0.95], "600 K": [0.68, 0.69, 0.74, 1.0], "900 K": [0.85, 0.85, 0.88, 1.1]}, "seebeck_mass_in_electron_masses": {"300 K": [0.93, 0.95, 1.1, 2.4], "600 K": [1.3, 1.3, 1.4, 2.1], "900 K": [1.6, 1.6, 1.7, 2.0]}, "highest_power_factor_over_relaxation_time_1e10_W_per_m_K2_s": {"300 K": 14, "600 K": 36, "900 K": 58}, "doping_at_that_power_factor_per_cm3": {"300 K": 9e+20, "600 K": 1e+21, "900 K": 1e+21}, "seebeck_coefficient_at_that_power_factor_microvolt_per_K": {"300 K": 71, "600 K": 115, "900 K": 148}, "with_a_coefficient_of_at_least_100_microvolt_per_K": {"highest_power_factor_over_relaxation_time_1e10_W_per_m_K2_s": {"300 K": 7.8}, "doping_at_that_power_factor_per_cm3": {"300 K": 2e+20}, "seebeck_coefficient_at_that_power_factor_microvolt_per_K": {"300 K": 101}}, "gap_of_these_bands_eV": 0.91}, "structure": {"cell": {"a": 8.147, "b": 8.372, "c": 12.096}, "sites": [["Ag", "8b", 0.25, 0.25, 0], ["Cd", "4a", 0, 0, 0.2307], ["Sn", "4a", 0, 0, 0.7364], ["Se", "8c", 0, 0.2445, 0.8604], ["S", "8d", 0.2376, 0, 0.6143]], "relaxed_in": "r²SCAN+rVV10", "starting_structure": "a calculated one from the Open Quantum Materials Database"}, "ground_state": {"method": "r²SCAN+rVV10", "program": "dft", "energy_above_hull_meV_per_atom": 24, "magnetic_order": "none"}, "notes_on_the_results": {"notes": ["The bands are r²SCAN's, corrected by a fit to HSE06's own levels at 41 k-points. Near the edges the fit misses a point that is left out of it by about 3 meV, on average.", "The bands have a gap of 0.91 eV, against a gap of 0.34 eV in r²SCAN with spin–orbit coupling. HSE06 was made self-consistent on a thin k-mesh, which can widen a narrow gap by about 0.05 eV.", "Within 0.3 eV of their top, the valence bands have maxima at Γ (one valley) and at the zone-boundary point k = (1, 0, 0) (one valley, 0.18 eV lower). Here k is in the reciprocal axes of the conventional cell. Valleys with a barrier of under 15 meV between them count as one.", "The undoped crystal's own electrons and holes change the coefficient by 10 μV/K or more up to 10¹⁸ per cm³ at 900 K, and the second set's often at heavier doping and lower temperature too. Those values hang on the gap, and on giving electrons and holes the same relaxation time.", "The undoped values hang on the gap, and the coefficient above all on the assumption that electrons and holes have the same relaxation time. At 600 K they hold only for a perfect crystal, since a real one's defects can outnumber so few carriers. At 300 K the gap is too wide for the sums to give them.", "The values without an axis are for grains of all orientations side by side. It can conduct under 5% as well along b as it does at best, so the coefficient there is of little use, and a few carriers of the other sign can set it.", "The highest power factor is sought among the dopings of 10¹⁷ to 10²¹ per cm³ that give the coefficient the carriers' own sign, and leave the Fermi level within 0.5 eV of the gap. At 900 K it is still rising at one of those limits. At 300 K its coefficient is under 100 μV/K in size, so the carriers' own conduction of heat would leave a poor thermoelectric."]}, "run_times": {"this_property": ["r²SCAN single point, 2 runs (8 atoms): 11 s (45 k-points) and 28 s (180 k-points) on 4 vCPUs (AMD EPYC).", "r²SCAN single point with band energies, 3 runs (8 atoms, 128 k-points): from 12 s (bands at 4 k-points) to 45 s (bands at 110 k-points) on 4 vCPUs (AMD EPYC), summing to 77 s.", "r²SCAN+SOC single point with band energies, 6 runs (8 atoms, 96 k-points): from 14 s (bands at 7 k-points) to 38 s (bands at 100 k-points) on 16 vCPUs (AMD EPYC), summing to 2.5 min.", "Gaussian-process model of a hybrid's correction to the bands, 3 runs: 1 s each on 4 vCPUs (AMD EPYC), summing to 3 s.", "HSE06+SOC single point with band energies, 2 runs (8 atoms, 16 k-points, light settings): 3.4 min (bands at 19 k-points) and 3.8 min (bands at 15 k-points) on 16 vCPUs (AMD EPYC).", "BoltzTraP2, band interpolation and Boltzmann transport (8 atoms, 8 bands, 194 irreducible k-points): 9 s on 4 vCPUs (AMD EPYC).", "BoltzTraP2, band interpolation and search for valleys (8 atoms, 8 bands, 194 irreducible k-points): 8 s on 4 vCPUs (AMD EPYC).", "Together these used 2.7 vCPU-hours."]}}